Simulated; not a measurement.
{"material": "amorphous Hf₆₁Ti₁₉Si₁₂Ta₈ oxide", "family": "amorphous high-κ oxides", "design": {"base": "Hf", "second": "Ta", "second_percent": 8, "third": "Si", "third_percent": 12, "fourth": "Ti", "fourth_percent": 19, "nitrogen": 0}, "nominal_atomic_percent": {"Hf": 20.07, "O": 67.11, "Si": 3.95, "Ta": 2.63, "Ti": 6.25}, "method": "One cell of this glass, which learned potentials quenched from the melt and DFT then relaxed. One cell's values scatter about the glass's. Springs kept the hot anions from pairing. So fast a quench leaves more disorder than a real glass has, and the composition may really crystallise or unmix. VASP then calculated the cells in r²SCAN+rVV10 at one k-point, without spin. A cell counts as relaxed if no force is over 0.15 eV/Å. A learned potential proposes how the ions follow a strain or a field, and directions in which it slides are pinned. That can leave one cell's modulus a fifth too high. The moduli are Voigt's averages, an upper bound. Neighbours are counted within 1.32 times the cation's usual distance to its three nearest anions, and their means are over the cations. The mean bond length averages each kind of bond's median. The formation energy is from the elements' crystals and molecules, whose runs had their own cutoff and k-meshes, with no correction. The electrons' responses are plain r²SCAN's. The spectrum is of independent electrons on a finer mesh, with the empty bands raised by HSE06's shift. Tauc's line is fitted where α is 30,000 to 200,000 per cm, and no gap is given where it ends well below the cells' lowest transitions. The index is at 633 nm, from ε∞ in a finite field, with that spectrum's dispersion.", "check_against_measurements": {"summary": "Against measurements on dense films and bulk glasses of oxides and oxynitrides, this method's mean error, and its root-mean-square error in a change, were: density 1% low and 5% (45 cases); Young's modulus 18% low and 21% (29 cases); index 1% high and 3% (34 cases); dielectric constant κ 3% low and 37% (76 cases); Tauc gap 13% low and 23% (31 cases, and 1 with no value). Over amorphous materials of all sorts, they were 1% high and 2% for 50 bond lengths, and 1% high and 13% for 53 coordination numbers. No formation energy or thermal conductivity was compared.", "properties": {"density": {"bar": "met", "least_change_taken_as_resolved": "12%"}, "Young's modulus": {"bar": "missed, with an error in a change of 21% (23% among films), against a bar of 11% and 64% for predicting no change", "least_change_taken_as_resolved": "26%"}, "refractive index": {"bar": "missed, with an error in a change of 4.1% among films, against a bar of 3.5% and 19% for predicting no change", "least_change_taken_as_resolved": "7%"}, "dielectric constant κ": {"bar": "missed, with an error in a change of 37% (45% among films), against a bar of 15% and 90% for predicting no change", "least_change_taken_as_resolved": "57%"}, "Tauc gap": {"bar": "missed, with an error in a change of 23%, against a bar of 9% and 39% for predicting no change", "least_change_taken_as_resolved": "26%"}, "mean bond length": {"bar": "missed, with an error in a change of 2.7% among films, against a bar of 2% and 22% for predicting no change", "least_change_taken_as_resolved": "4%"}, "mean coordination number": {"bar": "missed, with an error in a change of 13% (15% among films), against a bar of 10% and 69% for predicting no change", "least_change_taken_as_resolved": "17%"}}}, "atoms_in_the_cell": {"Hf": 20, "O": 65, "Si": 4, "Ta": 2, "Ti": 6}, "density_g_per_cm3": 7.477, "youngs_modulus_gpa": 136.651, "mean_coordination": 5.875, "mean_bond_length_angstrom": 2.03, "formation_energy_ev_per_atom": -3.502, "static_dielectric_constant": 17.366, "refractive_index": 2.072, "tauc_gap_ev": 4.651, "bulk_modulus_gpa": 129.446, "shear_modulus_gpa": 51.603, "electronic_dielectric_constant": 4.153, "hse06_gap_between_levels_at_gamma_ev": 4.721, "failures": [], "structure_from_the_learned_potential": {"cubic_cell_side_angstrom": 10.626, "positions_angstrom": {"Hf": [[0.462, 7.226, 6.758], [6.845, 9.148, 0.416], [3.917, 7.116, 5.004], [9.916, 8.501, 1.377], [1.35, 3.614, 1.272], [5.389, 4.979, 7.605], [5.695, 3.779, 0.28], [2.073, 0.319, 0.526], [6.44, 1.201, 3.259], [6.254, 9.147, 5.81], [3.043, 2.766, 8.682], [5.011, 0.418, 8.929], [6.354, 6.617, 2.378], [8.648, 3.725, 2.194], [4.044, 3.987, 3.082], [8.038, 2.764, 5.807], [8.456, 3.648, 8.895], [4.549, 1.535, 5.926], [0.648, 5.792, 3.779], [8.051, 6.223, 5.75]], "O": [[1.593, 3.269, 7.482], [9.222, 1.47, 9.218], [10.183, 2.473, 1.03], [0.358, 7.5, 2.894], [5.562, 2.826, 2.296], [3.573, 4.007, 1.146], [1.097, 6.263, 8.367], [8.342, 8.383, 5.556], [0.728, 0.601, 7.411], [6.174, 10.468, 1.88], [1.825, 0.225, 4.316], [1.933, 6.584, 5.288], [9.858, 4.773, 9.716], [4.849, 2.095, 9.948], [5.578, 8.152, 4.169], [4.895, 0.098, 4.299], [0.349, 8.9, 5.327], [4.09, 4.376, 9.292], [4.604, 3.213, 7.113], [1.83, 1.903, 2.33], [10.062, 5.967, 5.329], [6.985, 0.321, 9.732], [8.816, 10.122, 0.701], [7.322, 2.045, 7.745], [8.568, 3.665, 4.157], [10.211, 8.825, 7.86], [5.398, 9.014, 9.286], [8.078, 10.083, 7.488], [2.973, 7.625, 10.275], [10.379, 4.751, 2.209], [7.424, 10.503, 4.627], [3.005, 8.487, 3.555], [7.929, 7.873, 1.676], [3.472, 1.097, 7.639], [1.026, 9.685, 1.77], [5.317, 8.218, 1.502], [7.912, 8.102, 9.655], [4.765, 5.61, 5.872], [8.17, 1.69, 2.341], [0.703, 10.156, 9.865], [2.071, 4.501, 3.101], [1.645, 5.241, 0.008], [3.329, 10.227, 9.701], [5.618, 0.112, 6.949], [4.308, 6.552, 8.538], [4.607, 5.847, 3.295], [7.716, 2.865, 0.129], [7.473, 6.18, 3.931], [6.704, 4.57, 9.222], [1.952, 2.243, 10.347], [9.226, 6.616, 7.523], [9.414, 1.191, 5.679], [9.578, 3.327, 7.133], [5.158, 5.848, 0.555], [9.758, 9.848, 3.288], [4.308, 8.382, 6.568], [7.142, 4.877, 1.598], [6.774, 7.41, 7.033], [10.489, 7.221, 10.622], [0.858, 2.604, 4.854], [1.991, 8.845, 7.796], [3.391, 2.429, 4.399], [3.57, 10.492, 1.773], [6.196, 2.344, 5.043], [7.313, 4.553, 6.698]], "Si": [[0.771, 9.872, 8.293], [1.917, 1.784, 3.95], [0.379, 5.939, 9.785], [7.959, 0.733, 8.464]], "Ta": [[9.289, 9.988, 5.027], [3.69, 8.339, 8.669]], "Ti": [[4.583, 9.47, 2.749], [1.304, 9.22, 3.61], [0.388, 2.24, 6.632], [8.855, 1.335, 0.543], [3.579, 5.879, 10.344], [8.326, 8.171, 7.992]]}}, "structure_relaxed_by_dft": {"cubic_cell_side_angstrom": 10.605, "positions_angstrom": {"Hf": [[0.475, 7.199, 6.732], [6.825, 9.125, 0.405], [3.913, 7.084, 4.98], [9.889, 8.479, 1.389], [1.36, 3.612, 1.265], [5.379, 4.964, 7.611], [5.674, 3.773, 0.295], [2.057, 0.336, 0.522], [6.44, 1.188, 3.248], [6.24, 9.117, 5.796], [3.03, 2.78, 8.64], [5.003, 0.439, 8.908], [6.337, 6.611, 2.371], [8.632, 3.717, 2.179], [4.046, 3.969, 3.102], [7.999, 2.775, 5.798], [8.437, 3.654, 8.885], [4.53, 1.505, 5.909], [0.646, 5.758, 3.771], [8.048, 6.2, 5.735]], "O": [[1.595, 3.293, 7.423], [9.208, 1.484, 9.2], [10.188, 2.459, 1.031], [0.356, 7.479, 2.893], [5.563, 2.814, 2.308], [3.589, 3.993, 1.162], [1.114, 6.255, 8.352], [8.319, 8.352, 5.543], [0.714, 0.609, 7.371], [6.157, 10.44, 1.865], [1.817, 0.221, 4.325], [1.931, 6.564, 5.271], [9.855, 4.763, 9.711], [4.857, 2.104, 9.929], [5.563, 8.136, 4.149], [4.875, 0.094, 4.281], [0.35, 8.864, 5.314], [4.078, 4.374, 9.285], [4.606, 3.186, 7.118], [1.837, 1.894, 2.316], [10.043, 5.948, 5.317], [6.978, 0.311, 9.708], [8.797, 10.095, 0.697], [7.292, 2.053, 7.742], [8.533, 3.684, 4.15], [10.194, 8.802, 7.831], [5.388, 9.01, 9.288], [8.074, 10.063, 7.465], [2.95, 7.618, 10.245], [10.361, 4.747, 2.193], [7.401, 10.457, 4.614], [2.997, 8.456, 3.541], [7.908, 7.858, 1.678], [3.452, 1.091, 7.623], [1.009, 9.678, 1.774], [5.292, 8.203, 1.486], [7.903, 8.062, 9.647], [4.74, 5.57, 5.865], [8.171, 1.679, 2.346], [0.689, 10.16, 9.838], [2.078, 4.486, 3.098], [1.656, 5.236, 0.016], [3.319, 10.222, 9.677], [5.619, 0.105, 6.934], [4.318, 6.545, 8.536], [4.591, 5.839, 3.289], [7.72, 2.869, 0.153], [7.445, 6.181, 3.926], [6.684, 4.567, 9.228], [1.968, 2.257, 10.316], [9.215, 6.598, 7.508], [9.362, 1.21, 5.648], [9.552, 3.33, 7.126], [5.149, 5.848, 0.569], [9.722, 9.81, 3.289], [4.298, 8.355, 6.549], [7.127, 4.872, 1.606], [6.762, 7.388, 7.021], [10.476, 7.216, 10.603], [0.831, 2.614, 4.818], [1.99, 8.842, 7.772], [3.37, 2.418, 4.402], [3.545, 10.464, 1.764], [6.177, 2.321, 5.032], [7.298, 4.544, 6.71]], "Si": [[0.765, 9.862, 8.263], [1.901, 1.777, 3.937], [0.392, 5.935, 9.772], [7.949, 0.738, 8.444]], "Ta": [[9.276, 9.963, 5.039], [3.689, 8.334, 8.643]], "Ti": [[4.569, 9.445, 2.734], [1.305, 9.19, 3.597], [0.374, 2.258, 6.606], [8.857, 1.325, 0.553], [3.576, 5.884, 10.333], [8.313, 8.145, 7.98]]}}, "run_times": ["melt and quench on the learned potential PET-MAD-S 1.6 (with VASP's single points, to correct its pressure), 6 runs (97 to 104 atoms): 6,436 to 11,162 s each on 4 vCPUs (AMD EPYC).", "r²SCAN+rVV10 relaxation in VASP, 6 runs (97 to 104 atoms): 261 to 1,583 s each on 16 vCPUs (AMD EPYC, Intel Xeon).", "r²SCAN response to a field in VASP, 4 runs (97 to 104 atoms): 1,526 to 2,731 s each on 16 vCPUs (AMD EPYC).", "r²SCAN+rVV10 force constants in VASP, 4 runs (97 to 104 atoms): 687 to 2,316 s each on 16 vCPUs (AMD EPYC).", "r²SCAN+rVV10 elastic constants in VASP, 6 runs (97 to 104 atoms): 883 to 2,524 s each on 16 vCPUs (AMD EPYC, Intel Xeon).", "HSE06 levels in VASP, 4 runs (97 to 104 atoms): 162 to 345 s each on 16 vCPUs (AMD EPYC, Intel Xeon).", "r²SCAN optical spectrum in VASP, 4 runs (97 to 104 atoms): 506 to 895 s each on 16 vCPUs (AMD EPYC, Intel Xeon)."]}